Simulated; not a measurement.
{"formula": "Cs2ZnGe3Se8", "space_group": "P2_12_12_1", "property": "the band gap in LAK, TASK, mTASK or HLE17, semilocal stand-ins for a hybrid", "method": {"name": "a meta-GGA made for gaps, starting from the crystal as relaxed in r²SCAN+rVV10", "program": "VASP 6.6.1", "settings": {"functional": "TASK"}, "run_in": "TASK", "in_general": "Each meta-GGA is self-consistent on the ground state's structure and magnetic order, without spin–orbit coupling. Against measured gaps, our mean signed errors for s–p semiconductors and for insulators over 4.5 eV were: TASK +0.1 and −0.5 eV, mTASK +0.4 and +0.5, LAK −0.2 and −2.4, HLE17 −0.3 and −1.7, and r²SCAN −0.6 and −2.5. All were low for oxides with empty d shells, and TASK averaged −0.7 in oxides and fluorides. VASP gives the levels, and our own scripts find the band edges. Any check in GPAW calls Libxc through a wrapper of our own for LAK and HLE17, and makes some of its PAW files afresh."}, "structure": {"cell": {"a": 7.578, "b": 12.493, "c": 17.674}, "sites": [["Cs", "4a", 0.2462, 0.1837, 0.3488], ["Cs", "4a", 0.2475, 0.1213, 0.9472], ["Zn", "4a", 0.0094, 0.9985, 0.6522], ["Ge", "4a", 0.009, 0.5196, 0.3474], ["Ge", "4a", 0.2368, 0.5519, 0.6782], ["Ge", "4a", 0.2373, 0.5622, 0.017], ["Se", "4a", 0.0037, 0.8947, 0.0478], ["Se", "4a", 0.0062, 0.902, 0.2612], ["Se", "4a", 0.0157, 0.115, 0.7647], ["Se", "4a", 0.0201, 0.1176, 0.5406], ["Se", "4a", 0.2374, 0.3662, 0.6422], ["Se", "4a", 0.2406, 0.1282, 0.1505], ["Se", "4a", 0.2402, 0.374, 0.8444], ["Se", "4a", 0.2401, 0.3766, 0.0521]], "relaxed_in": "r²SCAN+rVV10", "starting_structure": "a measured one from the Crystallography Open Database"}, "values": {"band_gap_in_TASK_in_eV": 2.3, "excess_of_the_least_direct_gap_over_the_band_gap_in_TASK_in_eV": 0}, "notes_on_the_results": {"notes": ["Band gap in TASK, by VASP, on the structure that r²SCAN+rVV10 gave: 2.30 eV, direct, at a point near k = (0, 0.22, 0). Here k is in the reciprocal axes of the conventional cell.", "Band gap in r²SCAN+rVV10 itself, by our DFT code in the ground state: 1.71 eV, direct, at a point near k = (0, 0.17, 0)."]}, "run_times": {"this_calculation": ["VASP, TASK ground state and band-edge search (56 atoms, 8 k-points): 72 min on 60 vCPUs (Intel Xeon)."]}}